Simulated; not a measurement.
{"formula": "VFeRhPd", "space_group": "P4mm", "property": "relaxed structure and formation energy", "method": {"name": "r²SCAN", "program": "dft", "known_error": "On magnetic metals in our tests, it missed measured formation enthalpies by 0.08 eV per atom and volumes by 2% on average. Its competing phases and elements may have used any of our builds. Put on one zero, their energies agreed within 0.13 meV per atom in nine of ten, but about one magnetic run in fifty ended in another state."}, "notes": ["A learned potential took the relaxation's first steps, and DFT finished it. No distortion of lower symmetry was looked for, except any that an order of spins or orbitals brings, so the crystal may be unstable against one.", "The hull is built from a list of measured and predicted phases of these elements, in the same method. Most of those were relaxed by a learned potential and then loosely by DFT, which in a few left the potential's cell as it was.", "In our tests the cohesive energies of 22 transition metals missed by 0.4 eV per atom on average, and a compound carries its elements' errors in proportion.", "The states at the Fermi level are averaged over about 0.1 eV.", "Our list of phases has no other structure of this formula, so none was compared.", "r²SCAN puts the magnetic metals Cr, Fe and Co too low in energy beside many of their compounds, so one that has been made can seem unstable, most of all where that element is among its competing phases. In our tests, the formation energies of CoSb, Co₂P, Zr₂Co, HfCo₂, FeGe, FeSi and Cr₃Si lay about 0.1 to 0.2 eV per atom above measured ones, but those of Pt's alloys with Cr or Fe (CrPt₃, FePt, FePt₃ and Fe₃Pt) lay about as far below.", "r²SCAN can give a metal moments that are too large, or that the real one lacks, and can choose the wrong order."], "caution": "Some of these results are doubtful; see the notes after them.", "values": {"formation_energy_eV_per_atom": -0.217, "energy_above_hull_meV_per_atom": 84, "cohesive_energy_eV_per_atom": 4.94, "band_gap_eV": 0.0, "states_at_fermi_level_per_eV_per_atom": 0.46, "unenhanced_sommerfeld_coefficient_mJ_per_K2_per_mol_of_atoms": 1.08, "density_g_per_cm3": 9.57, "volume_Å3_per_atom": 13.71, "magnetic_order": "antiferromagnetic", "kind_of_order_is_decided_in_this_method": false, "net_moment_μB_per_formula_unit": 0.0, "dimensions_of_bonding": 3, "is_polar": true, "nearest_neighbours_Å": {"Fe–Rh": 2.58, "V–Rh": 2.65, "Fe–Pd": 2.67}, "neighbours": {"V": "4 Rh at 2.65 Å, 4 Pd at 2.74 Å and 4 V at 2.75 Å [cuboctahedron]", "Fe": "4 Rh at 2.58 Å, 4 Pd at 2.67 Å and 4 Fe at 2.75 Å [cuboctahedron]", "Rh": "4 Fe at 2.58 Å, 4 V at 2.65 Å and 4 Rh at 2.75 Å [cuboctahedron]", "Pd": "4 Fe at 2.67 Å, 4 V at 2.74 Å and 4 Pd at 2.75 Å [cuboctahedron]"}, "shortest_distances_of_other_pairs_Å": {"V–Fe": 3.5, "Rh–Pd": 3.53}, "lowest_mixture_of_other_formulas": [{"formula": "VPd2", "space_group": "Immm", "share_of_atoms": 0.375, "formation_energy_eV_per_atom": -0.314, "structure_is_from": "the Materials Project"}, {"formula": "Fe5Rh3", "space_group": "Cmmm", "share_of_atoms": 0.25, "formation_energy_eV_per_atom": -0.212, "structure_is_from": "Alexandria"}, {"formula": "VRh", "space_group": "Cmmm", "share_of_atoms": 0.25, "formation_energy_eV_per_atom": -0.442, "structure_is_from": "the Materials Project"}, {"formula": "Fe3Rh", "space_group": "P4/mmm", "share_of_atoms": 0.125, "formation_energy_eV_per_atom": -0.165, "structure_is_from": "Alexandria"}], "energy_above_that_mixture_meV_per_atom": 84}, "structure": {"cell": {"a": 2.746, "c": 7.273}, "sites": [["V", "1a", 0, 0, 0], ["Fe", "1a", 0, 0, 0.4818], ["Rh", "1b", 0.5, 0.5, 0.2484], ["Pd", "1b", 0.5, 0.5, 0.734]], "relaxed_in": "r²SCAN", "before_relaxation": {"source": "a calculated one from the Alexandria database", "space_group": "P4mm", "cell": {"a": 2.719, "c": 7.458}, "sites": [["V", "1a", 0, 0, 0], ["Fe", "1a", 0, 0, 0.4857], ["Rh", "1b", 0.5, 0.5, 0.2393], ["Pd", "1b", 0.5, 0.5, 0.7417]]}}, "notes_on_the_results": {"notes": ["The formation energy is relative to bcc V, ferromagnetic bcc Fe, fcc Rh and fcc Pd (ferromagnetic in r²SCAN, unlike the real metal; the moments lower that metal by about 10 meV per Pd atom).", "The magnetic order is undecided, since the lowest states are too close to rank with confidence.", "Against the structure on which the magnetic orders were first compared, the lowest one's relaxation shifts atoms by up to 0.11 Å."]}, "run_times": {"relaxation_and_ground_state": ["The learned potential PET-OMat, first guess at the structure, which DFT may not use (4 atoms): 10 s on 4 vCPUs (AMD EPYC).", "r²SCAN single point, 18 runs: from 8 s (4 atoms, 768 k-points, light settings) to 47 s (8 atoms, 810 k-points, spin-polarised) on 4 vCPUs (Intel Xeon), summing to 6.7 min.", "r²SCAN relaxation (4 atoms, 726 k-points, spin-polarised, 11 steps): 52 s on 4 vCPUs (Intel Xeon).", "r²SCAN relaxation, 3 runs (spin-polarised): from 18 s (8 atoms, 384 k-points, 7 steps) to 34 s (4 atoms, 3,888 k-points, 5 steps) on 16 vCPUs (Intel Xeon), summing to 81 s.", "r²SCAN single point with band energies (8 atoms, 810 k-points, bands at 205 k-points, spin-polarised): 15 s on 16 vCPUs (AMD EPYC).", "Together these used 57 vCPU-minutes."]}}